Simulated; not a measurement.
{"formula": "TaNb5W2", "space_group": "I4/mmm", "property": "Bader charges", "method": {"name": "r²SCAN, with Bader's analysis of the density", "program": "our DFT code", "known_error": "In our tests on over 100 crystals, our DFT code's and VASP's mean charges of an element differed by 0.01 e in the median, and by about 0.3 e at most, in perchlorates, where our DFT code's match a calculation with all the electrons."}, "notes": ["Sites are numbered by element in the order of the structure's list, and are given only where an element's atoms differ by 0.05 e or more.", "A Bader charge is not an oxidation state: in a salt it's usually smaller, and in an alloy it also counts how the atoms share the space.", "Our own script averages the atoms' charges, and gives any maximum of the density on a bond between two like atoms of a non-metal or metalloid to those atoms.", "Electrons between the atoms, as in an electride, count as an atom's unless the density has a maximum there.", "The values leave out spin–orbit coupling."], "values": {"mean_charges_e": {"Ta": -0.15, "Nb": 0.33, "W": -0.76}, "charges_of_unlike_sites_e": {"Nb1": 0.13, "Nb2": 0.39}, "mean_basin_volumes_Å3": {"Ta": 18.9, "Nb": 16.1, "W": 19.9}}, "structure": {"cell": {"a": 4.604, "c": 13.138}, "sites": [["Ta", "2a", 0, 0, 0], ["Nb", "2b", 0, 0, 0.5], ["Nb", "8g", 0, 0.5, 0.129], ["W", "4e", 0, 0, 0.2488]], "relaxed_in": "r²SCAN", "starting_structure": "a calculated one from the Alexandria database"}, "ground_state": {"method": "r²SCAN", "program": "our DFT code", "energy_above_hull_meV_per_atom": 31, "magnetic_order": "none"}, "run_times": {"this_property": ["Our DFT code, r²SCAN single point with Bader charges (8 atoms, 800 k-points): 29 s on 4 vCPUs (AMD EPYC)."]}}